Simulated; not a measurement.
{"formula": "Ti3Te2Se2", "space_group": "C2/m", "property": "band gap", "method": {"name": "HSE06, without phonons or spin–orbit coupling", "program": "dft", "known_error": "In our tests HSE06 left no gap in two magnets that are measured to have one of about 1 eV or more."}, "notes": ["The calculation keeps the crystal's symmetry, so it could miss a gap that needs orbitals or charges to order, or atoms to pair.", "The remaining notes are on the crystal's structure and ground state.", "Without a U, r²SCAN can turn an insulating sulfide or selenide with moments into a metal, as r²SCAN did GaV₄S₈ in our tests, though most such metals had no gap in HSE06 either.", "r²SCAN can give a metal moments that are too large, or that the real one lacks, and can choose the wrong order."], "caution": "Some of these results are doubtful; see the notes after them.", "structure": {"cell": {"a": 13.972, "b": 3.782, "c": 6.778, "beta": 117.04}, "sites": [["Ti", "2a", 0, 0, 0], ["Ti", "4i", 0.2538, 0, 0.1929], ["Te", "4i", 0.3666, 0, 0.6886], ["Se", "4i", 0.1168, 0, 0.7886]], "relaxed_in": "r²SCAN", "starting_structure": "a calculated one from the Materials Project"}, "values": {"band_gap_eV": 0.0, "sizes_of_the_largest_moments_within_atomic_spheres_μB": {"Ti": 1.21}}, "ground_state": {"method": "r²SCAN", "program": "dft", "energy_above_hull_meV_per_atom": 0, "band_gap_eV": 0.0, "band_gap_with_spin_orbit_eV": 0.0, "magnetic_order": "ferrimagnetic"}, "notes_on_the_results": {"notes": ["It isn't counted as a half-metal in HSE06: the minority spin has a gap of 0.18 eV, but the Fermi level lies at or beyond its lower edge.", "HSE06's state is the lower of two that were found with the d or f orbitals filled differently, by 4 meV per atom.", "HSE06's run for the gap ends with other moments than the ground state's: the net moment per formula unit goes from 0.98 to 0.15 μB."]}, "run_times": {"this_property": ["HSE06 single point with band energies, 2 runs (7 atoms, 108 k-points, bands at 12 k-points, spin-polarised): 70 s to 2.5 min each on 16 vCPUs (AMD EPYC).", "PBEsol+U single point, 2 runs (7 atoms, 16 k-points, spin-polarised): 7 s each on 4 vCPUs (AMD EPYC).", "PBEsol+U search for the lowest filling of the orbitals (7 atoms, 16 k-points, spin-polarised, light settings): 81 s on 4 vCPUs (AMD EPYC).", "Together these used 66 vCPU-minutes."]}}